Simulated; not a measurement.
{"formula": "Ba2CrH6", "space_group": "Fm-3m", "property": "electric field gradients and quadrupole couplings", "method": {"name": "r²SCAN", "program": "dft", "known_error": "In our tests on 74 crystals, none a known magnet or with a U, 83 quadrupole couplings lay typically 10% from the measured ones, but small ones can be far off, and in four salts with nearly degenerate d orbitals Fe's Mössbauer splittings were mostly 1.6 to 3 times too large."}, "notes": ["The gradients are for atoms at rest. Vzz is the tensor's principal value of largest size. A coupling is the size of eQVzz/h, for the isotope's tabulated quadrupole moment Q (Stone, IAEA, INDC(NDS)-0833, 2021).", "The gradients are those of the magnetic state, whose order, uneven filling of the orbitals or slight distortion can give a site a gradient or an asymmetry that the structure's symmetry forbids. Where it makes a site's atoms differ, the largest is given. An NQR line leaves out the hyperfine field of that order, which would split it.", "Our tests had no ²H.", "The remaining notes are on the crystal's structure and ground state.", "r²SCAN can give a metal moments that are too large, or that the real one lacks, and can choose the wrong order.", "r²SCAN puts the magnetic metals Cr, Fe and Co too low in energy beside many of their compounds, so this crystal's energy above the hull may be too high."], "values": {"sites": {"Ba": {"Vzz_1e21_V_per_m2": 0.0}, "Cr": {"Vzz_1e21_V_per_m2": 0.0}, "H": {"Vzz_1e21_V_per_m2": 0.45, "asymmetry": 0.0, "Vzz_axis": "along ⟨100⟩ (towards a neighbouring Cr)", "isotope": "2H", "quadrupole_coupling_size_MHz": 0.031, "highest_NQR_line_MHz": 0.023}}}, "structure": {"cell": {"a": 8.064}, "sites": [["Ba", "8c", 0.25, 0.25, 0.25], ["Cr", "4a", 0, 0, 0], ["H", "24e", 0.2199, 0, 0]], "relaxed_in": "r²SCAN", "starting_structure": "a calculated one, made by putting other elements into a structure from the Materials Project or the Crystallography Open Database and relaxing it with the learned potential PET-OMat"}, "ground_state": {"method": "r²SCAN", "program": "dft", "energy_above_hull_meV_per_atom": 23, "magnetic_order": "ferromagnetic"}, "notes_on_the_results": {"notes": ["Among the atoms of H, Vzz lies along 3 different directions."]}, "run_times": {"this_property": ["r²SCAN single point with electric field gradients (9 atoms, 15×15×15 k-mesh, spin-polarised): 26 s on 16 vCPUs (Intel Xeon).", "r²SCAN single point with electric field gradients (9 atoms, 11×11×11 k-mesh, spin-polarised): 59 s on 4 vCPUs (Intel Xeon).", "Together these used 11 vCPU-minutes."]}}